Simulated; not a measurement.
{"formula": "Cs2LaNp3O12", "space_group": "R-3m", "property": "magnetic ground state among collinear orders", "method": {"name": "r²SCAN", "program": "dft", "known_error": "On compounds of Ce, Yb and the actinides in our tests, it told rightly whether a magnet has a net moment or is an antiferromagnet in 29 of 41, and gave moments to 30 of 43 that have no magnetic order."}, "notes": ["The moments are spins alone, and a site's is that within a sphere whose radius is about 0.4 of its atom's shortest bond.", "A label such as O1 counts that element's sites, in the structure's order.", "The values with spin–orbit coupling rest on a further run, with no atom moved and the spins started along c. All the others leave it out. A small change in an actinide's spin doesn't show that the coupling matters little.", "The polarisation is averaged over about 0.1 eV.", "A partly filled 5f shell has several states in r²SCAN, and a calculation can end in one that is up to 0.1 eV per atom above the lowest, with another gap and another ranking of the magnetic orders.", "The moments on neptunium are the spins alone, without the orbital moment, which opposes the spin and is usually as large or larger. The real moments on neptunium, and their order, may be quite different, or they may vanish.", "r²SCAN can give a metal moments that are too large, or that the real one lacks, and can choose the wrong order."], "caution": "Some of these results are doubtful; see the notes after them.", "values": {"magnetic_order": "ferrimagnetic", "kind_of_order_is_decided_in_this_method": false, "net_moment_μB_per_formula_unit": 0.61, "magnetisation_T": 0.02, "site_moments_μB": {"Np": [0.62, -0.67], "O1": [0.0, -0.04]}, "spin_polarisation_at_fermi_level_percent": 34, "with_spin_orbit": {"sizes_of_spin_moments_μB": {"Np": 0.58}, "net_spin_moment_μB_per_formula_unit": 0.56}, "without_it_on_the_same_k_points": {"sizes_of_spin_moments_μB": {"Np": 0.64}, "net_spin_moment_μB_per_formula_unit": 0.61}, "list_of_orders": [{"order": "spins opposed in 2/3 of the Np–Np pairs at 4.03 Å, 1/3 at 6.60 Å and 2/3 at 6.98 Å", "energy_meV_per_magnetic_atom": -1.0}, {"order": "the ground state's order (spins opposed in 2/3 of the Np–Np pairs at 4.03 Å, 2/3 at 6.60 Å and 2/3 at 6.98 Å)", "energy_meV_per_magnetic_atom": -1.0}, {"order": "spins opposed in 2/3 of the Np–Np pairs at 4.03 Å, 1/3 at 6.60 Å and 1/3 at 6.98 Å", "energy_meV_per_magnetic_atom": -1.0}, {"order": "spins opposed in 2/3 of the Np–Np pairs at 4.03 Å, 2/3 at 6.60 Å and 1/3 at 6.98 Å", "energy_meV_per_magnetic_atom": -1.0}, {"order": "parallel spins", "energy_meV_per_magnetic_atom": 0}]}, "structure": {"cell": {"a": 8.062, "c": 18.516}, "sites": [["Cs", "6c", 0, 0, 0.3842], ["La", "3a", 0, 0, 0], ["Np", "9d", 0.5, 0, 0.5], ["O", "18h", 0.1252, 0.8748, 0.1733], ["O", "18h", 0.1519, 0.8481, 0.9362]], "relaxed_in": "r²SCAN", "starting_structure": "a calculated one from the Alexandria database"}, "ground_state": {"method": "r²SCAN", "program": "dft", "energy_above_hull_meV_per_atom": 27}, "notes_on_the_results": {"notes": ["By their coarse meshes of k-points, the list's energies can be several meV off.", "The magnetic order is undecided, since the lowest states are too close to rank with confidence. One of them has opposed spins and no net moment, and the values are for another. Spins are opposed in 2/3 of the Np–Np pairs at 4.03 Å. The pairs that O bridges at over 140° are Np–O–Np at 4.03 Å (147°), 2/3 opposed.", "This is the lowest state found from seven collinear starts. The list's distances and energies, per Np, are from rougher runs with fewer k-points, on the structure relaxed from parallel spins. With the full k-points, and relaxed only where that promised a gain, this state lies 1.0 meV per Np below parallel spins. Relaxing this order promised next to no gain, so its structure is the one to which the parallel start relaxed. The list leaves out further states, from 0.0 up.", "The ground state's Fermi level lies less than 0.1 eV above a gap of about 0.7 eV, with 2 electrons between them for every 18 atoms, and less than 0.1 eV below a gap of about 1.2 eV, with 1 hole between them for every 18 atoms. It isn't a half-metal: the minority spin has a gap of 1.23 eV, but the bands that touch have opposite spins. r²SCAN puts the filled 5f levels of neptunium too high and the empty ones too low, which can close a gap, and then makes its magnetic order and spin polarisation unreliable. Such salts are usually insulators, so the real crystal may well have a gap."]}}